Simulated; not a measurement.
{"formula": "In6TeO12", "space_group": "R-3", "property": "point defect", "of": {"defect": "interstitial Te"}, "method": {"name": "r²SCAN supercell at one k-point, searched from several starting structures in PBEsol, corrected for its size, and set against HSE06's band edges", "program": "VASP 6.6.1, with our DFT code for the band edges and the permittivity, and pydefect 0.10.1 for the correction", "known_error": "This sort of defect wasn't checked systematically, but donors' levels deeper than 0.1 eV were 0.4 eV from measured ones on average, and anion vacancies' 0.6 eV; formation energies were 0.5 eV off for Schottky and Frenkel pairs, nearly all in halides, and a like calculation of neutral oxygen vacancies was 0.8 eV off."}, "notes": ["Charges from +6 to +2 were calculated, in a supercell of 76 atoms whose images lie 9.5 Å apart. There, at one mean-value k-point, away from Γ, VASP relaxed 19 defect structures with PBEsol, and then, with r²SCAN, the best at each charge that the defect held. A relaxation stops, often at its first step in the second functional, once it is predicted to gain under 4 meV more in the first or 8 meV in the second, and that gain is counted. One that runs out of steps may have up to 50 meV left. The size correction (after Kumagai and Oba) uses a static permittivity of 14.0 to 15.0 by axis.", "The remaining notes are on the crystal's structure and ground state.", "The gap of an oxide of Zn, Cd, In or tetravalent Sn in r²SCAN is often half the real one."], "caution": "Some of these results are doubtful; see the notes after them.", "values": {"host_band_gap_eV": 2.87, "stable_charges": [4, 2], "further_charges_may_be_stable": true, "transition_levels": [{"charges": "+4/+2", "above_valence_band_eV": 2.57, "below_conduction_band_eV": 0.3}], "formation_energy_with_fermi_level_at_valence_band_top_eV": {"+4": -3.56, "+2": 1.59}, "formation_energy_with_fermi_level_in_mid_gap_eV": 2.18, "growth_for_these_energies": {"favours_the_defect": "most", "chemical_potentials_from_elements_at_0_K_eV": {"Te": -0.19}, "in_equilibrium_with": ["solid In₂O₃ from the Materials Project", "solid In₂TeO₆ from the Materials Project", "solid In₂(TeO₃)₃ from the Materials Project"]}, "opposite_growth": {"chemical_potentials_from_elements_at_0_K_eV": {"Te": -1.68}, "in_equilibrium_with": ["O₂ gas at 1000 K and 1 bar", "solid In₂O₃ from the Materials Project", "solid In₂TeO₆ from the Materials Project"], "adds_to_formation_energy_eV": 1.49}}, "structure": {"cell": {"a": 9.479, "c": 9.016}, "sites": [["In", "18f", 0.0361, 0.2507, 0.6447], ["Te", "3a", 0, 0, 0], ["O", "18f", 0.0221, 0.2207, 0.3962], ["O", "18f", 0.0272, 0.1839, 0.8842]], "relaxed_in": "r²SCAN", "starting_structure": "a calculated one from the Materials Project"}, "ground_state": {"method": "r²SCAN", "program": "our DFT code", "energy_above_hull_meV_per_atom": 4, "magnetic_order": "none"}, "notes_on_the_results": {"notes": ["Aligned by the mean electrostatic potential, HSE06's valence-band top lies 0.75 eV below r²SCAN's, and its conduction-band bottom 0.21 eV above r²SCAN's, whose gap is 1.90 eV with the supercell's settings. These values leave out spin–orbit coupling, which hardly changes the ground state's gap. Unless it is said below, a deep level stays put while those edges move, so its depth changes by that edge's shift.", "The level (+4/+2) takes more than one electron at once, but there the charge +3 lies 0.08 eV higher by a hydrogen-like estimate, so near that a negative U isn't shown.", "At a charge of +4, it has 6 O at 1.99 to 2.24 Å. At a charge of +2, it has 3 O at 1.93 Å, and one Te atom has moved 0.9 Å away from it. At a charge of +6, it has 6 O at 1.90 to 1.95 Å.", "These energies put the crystal 4 meV per atom above its competing phases of other formulas, which is within the functional's error, so it is taken as level with them, which narrows the chemical potentials' range or fixes them. From its element at 0 K, whatever else that would form, it costs 0.19 eV less.", "No run was made at a negative charge, since the search stops where PBEsol shows no level of the defect's own for more electrons, so such a state isn't ruled out. At a charge of +6 the correction for the cell's size is 6.2 eV. It takes the charge as a point, and hasn't been tested here at so high a charge, so what rests on that state is less sure than usual. No search was made for a distortion that traps its electron on the host's atoms, and one so light is taken to stay free.", "At a charge of +6, but for the move of the valence-band top to HSE06's, holes are bound hardly more deeply than in the perfect crystal, if at all, and may lie on the host. So that charge isn't counted. Whether a charge more positive than +4 is stable isn't known, since that turns on an energy that this method can't give. No charge more negative than +2 was calculated. The defect may rearrange again to take more carriers, so which of those are stable isn't known.", "These numbers aren't settled, and are only for information. With the Fermi level at the valence-band top, the formation energy came out at −6.05 eV at a charge of +6, −4.17 eV at +5, 4.40 eV at +1 and 7.26 eV at 0. Counted from the valence-band top, the runs put the level (+6/+4) at 1.25 eV, the level (+2/+1) at 2.81 eV and the level (+1/0) at 2.86 eV.", "O₂ is taken as no richer than at 1000 K and 1 bar, and all else is at 0 K. With the Fermi level less than 0.89 eV above the valence-band top its energy is below zero, so it would form until it had pushed the Fermi level back.", "The size correction reaches 3.3 eV, so the energy at a charge of +4 is less sure. Only its likeliest places were calculated, so a lower one may have been missed. Only the nearest neighbours are listed, so longer bonds may be left out. HSE06 often makes so wide a gap too narrow, by a few tenths of an eV or, in the widest, by over 2 eV, so levels may lie further from one edge or both than is given, and one just inside the true gap may be missed. The edges' error also passes into the formation energies of charged states, and of those with a shallow or localised carrier."]}, "run_times": {"this_property": ["Our DFT code, HSE06 single point with band energies (19 atoms, 54 k-points, bands at 2 k-points): 71 s on 16 vCPUs (AMD EPYC).", "Our DFT code, r²SCAN single point with band energies (19 atoms, 100 k-points, bands at 4 k-points): 13 s on 4 vCPUs (AMD EPYC).", "Our DFT code, r²SCAN DFPT Γ-point phonons, permittivity and Born charges with their ground state (19 atoms, 81 k-points, further k-points of its own for the field's response): 58 s on 16 vCPUs (AMD EPYC).", "pydefect, finite-size charge corrections, 24 runs: 2 to 3 s each on 4 vCPUs (AMD EPYC), summing to 68 s.", "Its runs, timed or not, include those on the perfect crystal, and any on an element, but not those behind its hull of competing phases."]}}